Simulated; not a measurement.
{"formula": "TmIrGe", "space_group": "Pnma", "property": "optical response and colour of a metal", "method": {"name": "r²SCAN", "program": "our DFT code", "known_error": "In our tests on 21 metals, its reflectance near 633 nm missed the measured one by 4 percentage points in the median, but by 19 to 28 in copper, TiN and AuAl₂, and in an earlier test by 38 in VN."}, "notes": ["The spectrum is that of independent particles, without local fields or spin–orbit coupling. The free electrons' damping isn't calculated, but taken as 0.1 eV. The transitions between bands are smeared by 0.1 eV, and their lifetimes, which would smooth peaks and dips, are left out.", "A reflectance is a flat surface's at normal incidence, and the colour is that of its mirror reflection in daylight. They and ε are means over polarisations. The film is free-standing and has that mean ε, and the sunlight is AM1.5G. The sphere is far smaller than the wavelength, and a value for a range is a mean over photon energy.", "The 4f electrons of Tm are held in the core, so every transition from or to them is missing.", "The lowest plasmon is taken as the first energy at which ε₁ rises through zero with an ε₂ under 2, or under 5 if that zero is sharp. The strongest peak of energy loss can lie far higher. Over 8 eV ε₁ often grazes zero, so the plasmon can be many eV wide, and another zero could have counted. Its energy hasn't been tested against measurement.", "The remaining notes are on the crystal's structure and ground state.", "Tm is calculated as trivalent, with its 4f electrons held in the core, so their moment and levels are left out. Its PAW file is pslibrary's, regenerated with an added f projector that was set by agreement with VASP.", "The ground state's values with spin–orbit coupling are our DFT code's without it, plus the changes that VASP finds in r²SCAN, since our DFT code can't add it with our PAW files that hold 4f electrons in the core."], "values": {"unscreened_plasma_energy_of_free_electrons_eV": 2.58, "least_unscreened_plasma_energy_over_polarisations_eV": 2.08, "polarisation_of_plasmon_and_onset": "along b", "lowest_plasmon_eV": 18.59, "interband_onset_eV": null, "reflectance_percent": {"450 nm": 42, "550 nm": 42, "633 nm": 43, "650 nm": 44}, "permittivity_at_633_nm": {"ε1": 6.2, "ε2": 14}, "interband_ε2": {"0.5 eV": 22, "0.75 eV": 25, "1 eV": 22, "1.25 eV": 22, "1.5 eV": 19, "2 eV": 13, "3 eV": 13, "5 eV": 9.3}, "colour_CIELAB": {"L*": 71, "a*": -1, "b*": 0, "C*": 1}, "sunlight_absorbed_by_an_opaque_piece_percent": 53, "daylight_through_a_10_nm_film_percent": 31, "width_of_hyperbolic_range_eV": 0.0, "absorption_of_a_small_sphere_in_water_um2_per_um3": {"400 to 700 nm": 12, "700 to 1350 nm": 5.2}, "mean_interband_ε2_from_800_to_2500_nm": 22}, "structure": {"cell": {"a": 6.751, "b": 4.244, "c": 7.546}, "sites": [["Tm", "4c", 0.0071, 0.25, 0.192], ["Ir", "4c", 0.1608, 0.25, 0.5631], ["Ge", "4c", 0.2899, 0.25, 0.887]], "relaxed_in": "r²SCAN", "starting_structure": "a calculated one from the Materials Project"}, "ground_state": {"method": "r²SCAN", "program": "our DFT code", "energy_above_hull_meV_per_atom": 0, "magnetic_order_without_4f_moments": "none"}, "notes_on_the_results": {"notes": ["The free electrons' plasma energy is 2.58 eV (2.1 along a, 2.8 along b and 2.8 along c). The plasmon is given for light polarised along b, where the crystal conducts best. That polarisation's ε₁ first rises through zero at 0.46 eV, but with an ε₂ of 23 that is too damped to count as a plasmon. The lowest zero that is sharp, or has little loss, is the plasmon at 18.59 eV.", "Up to 8 eV, the mean ε₂ of the transitions between bands has a local peak of 26 at 0.7 eV. For light polarised along b, the ε₂ of the transitions between bands is already over 1 at 0.3 eV, the lowest energy that is looked at, so no onset is given. A clear window, in which it stays under 1 just above the plasmon, is looked for only where the plasmon lies under 5 eV.", "At 633 nm, depending on the polarisation, it reflects 45% along a, 43% along b and 39% along c, a contrast of 6 points.", "The absorption of a small sphere of it in water has no strong, clear peak between 0.5 and 5 eV, but rises to 45 μm² per μm³ by 5 eV. The sphere's plasmon needs ε₁ near −3.5 and a small ε₂.", "From 7.55 eV to 7.86 eV, ε₁ is negative for one polarisation and positive for another, and that is the widest of several such stretches. But to count as hyperbolic it has to be larger in size than ε₂ in both, and no such range is 0.05 eV wide. Within that stretch it comes nearest at 7.60 eV, where ε is 0.15 + 7.1i along a, −0.32 + 9.2i along b and −0.13 + 8.6i along c."]}, "run_times": {"this_property": ["Our DFT code, r²SCAN single point with independent-particle optics (12 atoms, 280 k-points, 104 empty bands): 54 min on 4 vCPUs (AMD EPYC)."]}}